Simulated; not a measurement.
{"formula": "ZrPt2Zn", "space_group": "Fm-3m", "property": "relaxed structure and formation energy", "method": {"name": "r²SCAN", "program": "our DFT code", "known_error": "On alloys and other crystals with few anions or none in our tests, it missed measured formation enthalpies by 0.05 eV per atom and volumes by 1.5% on average. Its competing phases and elements may have used any of our builds. Put on one zero, their energies agreed within 0.13 meV per atom in nine of ten, but about one magnetic run in fifty ended in another state."}, "notes": ["A learned potential took the relaxation's first steps, and DFT finished it. No distortion of lower symmetry was looked for, except any that an order of spins or orbitals brings, so the crystal may be unstable against one.", "The values with spin–orbit coupling rest on a further run, with no atom moved. All the others leave it out. In our tests on six compounds, our DFT code and VASP differed by 0.01 eV per atom on average in the coupling's effect on the formation energy.", "The hull is built from a list of measured and predicted phases of these elements, in the same method. Most of those were relaxed by a learned potential and then loosely by DFT, which in a few left the potential's cell as it was.", "In our tests the cohesive energies of 22 transition metals missed by 0.4 eV per atom on average, and a compound carries its elements' errors in proportion.", "The states at the Fermi level are averaged over about 0.1 eV.", "The formation energy is relative to ω-Zr (lower in r²SCAN than its usual form), fcc Pt and hcp Zn.", "The relaxed crystal is itself among the listed phases, one from the Materials Project."], "structure": {"cell": {"a": 6.424}, "sites": [["Zr", "4a", 0, 0, 0], ["Pt", "8c", 0.25, 0.25, 0.25], ["Zn", "4b", 0.5, 0.5, 0.5]], "relaxed_in": "r²SCAN", "before_relaxation": {"source": "a calculated one from the Materials Project", "space_group": "Fm-3m", "cell": {"a": 6.484}, "sites": [["Zr", "4a", 0, 0, 0], ["Pt", "8c", 0.25, 0.25, 0.25], ["Zn", "4b", 0.5, 0.5, 0.5]]}}, "values": {"formation_energy_eV_per_atom": -0.899, "energy_above_hull_meV_per_atom": 79, "cohesive_energy_eV_per_atom": 5.53, "band_gap_eV": 0.0, "states_at_fermi_level_per_eV_per_atom": 0.46, "unenhanced_sommerfeld_coefficient_mJ_per_K2_per_mol_of_atoms": 1.08, "density_g_per_cm3": 13.7, "volume_Å3_per_atom": 16.57, "magnetic_order": "none", "formation_energy_with_spin_orbit_eV_per_atom": -0.869, "band_gap_with_spin_orbit_eV": 0.0, "states_at_fermi_level_with_spin_orbit_per_eV_per_atom": 0.46, "dimensions_of_bonding": 3, "is_polar": false, "nearest_neighbours_Å": {"Pt–Zn": 2.78, "Zr–Pt": 2.78}, "neighbours": {"Zr": "8 Pt at 2.78 Å and 6 Zn at 3.21 Å", "Pt": "4 Zn at 2.78 Å, 4 Zr at 2.78 Å and 6 Pt at 3.21 Å", "Zn": "8 Pt at 2.78 Å and 6 Zr at 3.21 Å"}, "lowest_mixture_of_other_formulas": [{"formula": "ZrPtZn", "space_group": "Cmcm", "share_of_atoms": 0.46, "formation_energy_eV_per_atom": -0.914, "structure_is_from": "Alexandria"}, {"formula": "ZrPt3", "space_group": "P6_3/mmc", "share_of_atoms": 0.387, "formation_energy_eV_per_atom": -1.119, "structure_is_from": "the Materials Project"}, {"formula": "Pt7Zn12", "space_group": "Pbam", "share_of_atoms": 0.153, "formation_energy_eV_per_atom": -0.542, "structure_is_from": "the Materials Project"}], "energy_above_that_mixture_meV_per_atom": 37}, "notes_on_the_results": {"notes": ["The crystal lies 79 meV per atom above another structure of this formula, one from OQMD in space group Pmmn. That structure has a formation energy of −0.978 eV per atom and 16.2 Å³ per atom, and is listed with 8 atoms in its primitive cell. On its own mesh of k-points, that structure's gap is zero in r²SCAN.", "No lower state came from starting with parallel spins."]}, "run_times": {"relaxation_and_ground_state": ["The learned potential PET-MAD, first guess at the structure, which DFT may not use (4 atoms): 8 s on 4 vCPUs (Intel Xeon).", "Our DFT code, r²SCAN single point, 4 runs (4 atoms): from 4 s (8×8×8 k-mesh, light settings) to 10 s (8×8×8 k-mesh, spin-polarised, light settings) on 4 vCPUs (Intel Xeon), summing to 25 s.", "Our DFT code, r²SCAN relaxation, 2 runs (4 atoms): 7 s (8×8×8 k-mesh, 5 steps) and 15 s (15×15×15 k-mesh, 4 steps) on 4 vCPUs (Intel Xeon).", "Our DFT code, r²SCAN single point with band energies (4 atoms, 9×9×9 k-mesh, bands at 132 k-points): 9 s on 4 vCPUs (Intel Xeon).", "Our DFT code, r²SCAN single point with density of states (4 atoms, 13×13×13 k-mesh): 11 s on 4 vCPUs (Intel Xeon).", "Our DFT code, r²SCAN+SOC single point with density of states (4 atoms, 13×13×13 k-mesh): 12 s on 16 vCPUs (Intel Xeon).", "Together these used 8.2 vCPU-minutes."]}}